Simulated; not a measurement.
{"formula": "DyScSb", "space_group": "P4/nmm", "property": "surface energy and work function", "of": {"face": "(1 0 0)", "termination": "DyScSb, with DyScSb at 2.16 Å beneath it as cut"}, "method": {"name": "r²SCAN+rVV10 on a slab", "program": "our DFT code", "known_error": "In our r²SCAN tests on four faces of Fe and Ni, work functions were 0.25 to 1.0 eV too low, and Fe's mean surface energy matched measurement; other magnets' are untested."}, "notes": ["The slab was started in the crystal's magnetic order, and no other was tried at the face.", "The surface stress is rough: in our test on one face of a metal, it went from 0.8 to 1.9 N/m with the mesh and the thickness.", "The slab is bare and stoichiometric. A learned potential (PET-OMat) chose its cut and starting positions, from which r²SCAN+rVV10 relaxed it. A reconstruction may have been missed, and no other thickness was tried.", "The values leave out spin–orbit coupling.", "The remaining notes are on the crystal's structure and ground state.", "Dy is calculated as trivalent, with its 4f electrons held in the core, so their moment and levels are left out. Its PAW file is pslibrary's, regenerated with an added f projector that was set by agreement with VASP.", "The ground state's values with spin–orbit coupling are our DFT code's without it, plus the changes that VASP finds in r²SCAN, since our DFT code can't add it with our PAW files that hold 4f electrons in the core."], "caution": "The crystal's structure or ground state is in some doubt; see the notes after the results.", "values": {"surface_energy_J_per_m2": 1.38, "work_function_eV": 3.51, "tensile_surface_stress_averaged_over_directions_N_per_m": 1.6, "outer_atoms_move_out_from_slab_middle_A": {"Dy": -0.03, "Sc": 0.08, "Sb": -0.01}}, "structure": {"origin_choice": 2, "cell": {"a": 4.31, "c": 8.141}, "sites": [["Dy", "2c", 0.25, 0.25, 0.3498], ["Sc", "2a", 0.75, 0.25, 0], ["Sb", "2c", 0.25, 0.25, 0.7342]], "relaxed_in": "r²SCAN+rVV10", "starting_structure": "a calculated one from the Materials Project", "slab": {"atoms": 18, "thickness_A": 12.9, "surface_cell": {"a": 4.31, "b": 8.14, "gamma": 90.0}}}, "ground_state": {"method": "r²SCAN+rVV10", "program": "our DFT code", "energy_above_hull_meV_per_atom": 0, "magnetic_order_without_4f_moments": "ferromagnetic", "kind_of_order_is_decided_in_this_method": false}, "notes_on_the_results": {"notes": ["The cut breaks 11.4 Dy–Sb (3.12 Å), 5.7 Dy–Dy (3.91 Å), 5.7 Dy–Sc (3.57 Å), 5.7 Sc–Sb (3.05 Å) and 5.7 Sc–Sc (3.05 Å) bonds per nm², for the two new faces together.", "The remaining notes are on the crystal's structure and ground state.", "Learned potentials relaxed some other structures of this formula and put them higher, and DFT didn't calculate them, so one may still be lower.", "The magnetic order is undecided, since the lowest states are too close to rank with confidence. DFT often gives a metal weak moments, outside its 4f shells, that the real one lacks, so this one's may not be real. In the real crystal, ordered 4f spins can induce such weak moments, and set their order."]}, "run_times": {"this_property": ["The learned potential PET-OMat, first guess at the structure, which DFT may not use (6 atoms): 11 s on 4 vCPUs (Intel Xeon).", "The learned potential PET-OMat, screening and relaxations of candidate slabs, 3 runs (at most 96 atoms): from 23 s (1 face) to 75 s (12 faces) on 16 vCPUs, summing to 2.1 min.", "Our DFT code, r²SCAN+rVV10 relaxation in a fixed cell (12 atoms, 81 k-points, spin-polarised, cell with vacuum, 4 steps): 59 s on 4 vCPUs (Intel Xeon 6975P-C).", "Our DFT code, r²SCAN+rVV10 relaxation in a fixed cell, 3 runs (18 atoms, spin-polarised, cell with vacuum): from 90 s (45 k-points, 5 steps) to 3.8 min (36 k-points, 7 steps) on 16 vCPUs (AMD EPYC), summing to 6.9 min.", "Our DFT code, r²SCAN+rVV10 single point, 4 runs (spin-polarised): from 55 s (6 atoms, 1,352 k-points) to 2.3 min (12 atoms, 169 k-points, cell with vacuum) on 4 vCPUs (Intel Xeon), summing to 7.4 min.", "Our DFT code, r²SCAN+rVV10 single point, 3 runs (18 atoms, spin-polarised, cell with vacuum): from 2.0 min (91 k-points) to 7.0 min (78 k-points) on 16 vCPUs (AMD EPYC), summing to 11 min.", "Together these used 6.0 vCPU-hours.", "These runs were for 4 cuts of its faces together."]}}